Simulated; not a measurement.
{"formula": "NiIr2Pt", "space_group": "I-4m2", "property": "magnetocrystalline anisotropy and orbital moments", "method": {"name": "r²SCAN with spin–orbit coupling, in the projected form, by second variation, summed by tetrahedra", "program": "dft", "known_error": "On 20 ferromagnetic metals in our tests, given their measured structures and orders, it had the measured easy direction for 16 and the anisotropy constant within a factor of two for 10, but another order can reverse its sign. r²SCAN has no unique form for spins that can tilt. On 60 random magnets with small cells, in the DFT code but with smearing, older PAW data and coarser k-meshes, the spin–orbit part in its multicollinear form, which we trust less, differed from the projected form's by a median of 21%, and had the other sign for 6. In the projected form, second variation came within 10% of self-consistent runs for 56 of the 58 of those that had both."}, "notes": ["The anisotropy field is 2K/M, the magnetic hardness is √(K/μ₀M²), and the bound on the energy product is for a coercivity as large as that field.", "With so heavy an element, second variation can be a third off a self-consistent result.", "The anisotropy is for 0 K, and includes the dipolar energy. We haven't tested the orbital moments against measurements.", "An element's sites are numbered as they come in the structure.", "The remaining notes are on the crystal's structure and ground state.", "r²SCAN can give a metal moments that are too large, or that the real one lacks, and can choose the wrong order."], "values": {"anisotropy_constant_MJ_per_m3": 2.75, "anisotropy_energy_meV_per_magnetic_atom": 0.94, "easy_axis": "c", "direction_is_clear_of_the_k_point_error": true, "anisotropy_field_T": 30, "magnetic_hardness_parameter": 8.17, "bound_on_the_energy_product_kJ_per_m3": 10, "spin_magnetisation_T": 0.23, "orbital_moments_μB": {"spins along c": {"Ni": 0.007, "Ir1": 0.033, "Ir2": 0.017, "Pt": 0.018}, "spins along [110]": {"Ni": -0.003, "Ir1": 0.004, "Ir2": 0.029, "Pt": 0.018}}}, "structure": {"cell": {"a": 3.798, "c": 7.566}, "sites": [["Ni", "2a", 0, 0, 0], ["Ir", "2b", 0, 0, 0.5], ["Ir", "2c", 0, 0.5, 0.25], ["Pt", "2d", 0, 0.5, 0.75]], "relaxed_in": "r²SCAN", "starting_structure": "a calculated one from the Alexandria database"}, "ground_state": {"method": "r²SCAN", "program": "dft", "energy_above_hull_meV_per_atom": 66, "magnetic_order": "ferromagnetic"}, "notes_on_the_results": {"notes": ["Spin–orbit coupling is added to the collinear state by second variation. In r²SCAN the spin moments within atomic spheres are Ni 0.70, Ir1 0.19, Ir2 0.18, Pt 0.05 μB.", "The easy axis is c. Spins at right angles to it, along [110], cost 0.94 meV per magnetic atom more, so K = 2.75 MJ/m³, to within about 0.14 from the k-points and how they are summed.", "In meV per magnetic atom, the energy along [110] less that along c is made of +0.89 from spin–orbit coupling in second variation with smearing, +0.04 from removing the smearing and +0.00 from the dipolar fields between the atoms (without a sample's shape). Half the change in each element's spin–orbit energy is Ni −0.22, Ir +0.73, Pt +0.32. That splits what two elements cause together equally between them, and would add up to the first part if second order were exact.", "Orbital moments are means over a site's atoms, projected on orthogonalised (Löwdin) atomic orbitals, in second variation, and positive where parallel to the atom's spin.", "The dipolar part is summed over the spin density of the run without spin–orbit coupling. It leaves out each atom's field on itself, taking an atom to be all the points that lie nearest to it.", "In its projected form, r²SCAN sees the spin density only along the direction that is being tested, so a tilt of the spins away from that direction has no exchange field.", "The finest k-mesh has 23,328 points. The directions' energies are summed on it by tetrahedra, which have no smearing but converge more slowly with the k-mesh. The density, the spin and orbital moments and the elements' shares have a Gaussian smearing of 0.1 eV. The PAW data and the cutoff, of 627 eV, are the defaults of the DFT code."]}, "run_times": {"this_property": ["r²SCAN single point (4 atoms, 864 k-points, spin-polarised): 21 s on 4 vCPUs (Intel Xeon).", "NumPy and SciPy, dipolar sum over the spin density: 1 s on 4 vCPUs (Intel Xeon).", "r²SCAN single point with force-theorem magnetic anisotropy, continued from the converged state, 2 runs (4 atoms, 864 k-points, spin-polarised): 2.5 min (6,912-point k-mesh for the non-self-consistent bands) and 6.2 min (23,328-point k-mesh for the non-self-consistent bands) on 4 vCPUs (Intel Xeon).", "Together these used 36 vCPU-minutes."]}}